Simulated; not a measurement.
{"material": "amorphous Sr₀.₉La₀.₁O₀.₉N₀.₁ on GaN", "family": "amorphous insulators on GaN and silicon carbide", "design": {"channel": "GaN", "host": "Sr", "guest": "La", "share": 0.1, "nitrogen": 0.1}, "what": "one periodic stack of amorphous Sr₀.₉La₀.₁O₀.₉N₀.₁ and GaN(0001), with two interfaces", "formula": "Ga120La5Sr48H18N127O54", "method": "Quenched from the melt with the learned potential PET-MAD, and partly relaxed in r²SCAN with the channel's inner planes held. The barriers use this stack's line-up, HSE06 edges for the channel, and dielectric-dependent PBE0 edges for the vibrating glass. The channel is two mirrored halves, whose backs are capped with hydrogen and face each other across a gap.", "check_against_measurements": {"summary": "Barriers for holes were compared with 18 photoemission values from three groups, mostly of simple oxides on GaN. A change of insulator within one group's values was 0.63 eV off, against 1.03 eV for predicting no change, but among the metal oxides alone it was hardly better than predicting no change. Barriers for electrons failed the same check (1.6 eV off, no better than no change), and oxynitrides, the interface's own dipole and the other properties are unchecked.", "properties": {"barrier for holes": {"bar": "missed, with an error in a change of 0.63 eV, where 0.5 was allowed and predicting no change gives 1.03", "least_change_taken_as_resolved": "0.65 eV"}}, "failed": {"barrier for electrons": "an error in a change of 1.63 eV, against a bar of 0.50 and 1.60 for predicting no change"}}, "caveats": ["By our own rule, a cell is partly crystallised if its cations' strongest Bragg peak is over half a perfect crystal's. Glassy ones have 0.15 to 0.4 of it, and some lie between.", "The hybrid's gaps of these glasses can miss those of real films by about 2 eV either way. Silica's is 9.9 eV against a measured 8.9 (Afanas'ev and Stesmans, 2000), and MgO's barriers on GaN are 2.3 eV for holes and 0.1 for electrons, against a measured 1.2 and 2.8 (Supardan and colleagues, 2019)."], "caution": "Some of these results are doubtful; see the notes after them.", "quench_ps": 13.8, "partly_crystallised": false, "strongest_bragg_peak_of_the_cations": 0.284, "barriers_ev": {"electrons": null, "holes": null}, "r2scan_gap_at_one_k_point_ev": 0.138, "largest_force_left_ev_angstrom": 0.062, "structure_from_learned_potential": {"lattice_angstrom": [[9.567, 5.524, 0.0], [-9.567, 5.524, 0.0], [0.0, 0.0, 53.289]], "sites_fractional": [["Ga", 0.0056, 0.4935, 0.5293], ["Ga", 0.1775, 0.8321, 0.5324], ["Ga", 0.9892, 0.9926, 0.5268], ["Ga", 0.1604, 0.3228, 0.5188], ["Ga", 0.3455, 0.6536, 0.5289], ["Ga", 0.3429, 0.1721, 0.5277], ["Ga", 0.4943, 0.5199, 0.5268], ["Ga", 0.6628, 0.8473, 0.5252], ["Ga", 0.5167, 0.9946, 0.5237], ["Ga", 0.6693, 0.3354, 0.5283], ["Ga", 0.8275, 0.6642, 0.5306], ["Ga", 0.806, 0.1396, 0.5242], ["N", 0.1745, 0.6631, 0.5181], ["N", 0.3421, 0.0002, 0.5169], ["N", 0.1664, 0.1571, 0.5153], ["N", 0.3217, 0.4889, 0.5111], ["N", 0.4899, 0.8203, 0.512], ["N", 0.5048, 0.3475, 0.5164], ["N", 0.6704, 0.677, 0.5152], ["N", 0.8347, 0.9959, 0.5111], ["N", 0.6634, 0.1737, 0.512], ["N", 0.8398, 0.5021, 0.517], ["N", 0.0043, 0.8289, 0.5179], ["N", 0.9876, 0.3175, 0.5157], ["Ga", 0.1689, 0.6671, 0.4798], ["Ga", 0.3336, 0.9989, 0.479], ["Ga", 0.1667, 0.1628, 0.4773], ["Ga", 0.3342, 0.5012, 0.4758], ["Ga", 0.4985, 0.831, 0.4765], ["Ga", 0.5013, 0.336, 0.4789], ["Ga", 0.6685, 0.6686, 0.4784], ["Ga", 0.8338, 0.9991, 0.476], ["Ga", 0.666, 0.1685, 0.4764], ["Ga", 0.8341, 0.5008, 0.4793], ["Ga", 0.0005, 0.8312, 0.4797], ["Ga", 0.9963, 0.3321, 0.4774], ["N", 0.0, 0.5, 0.4658], ["N", 0.1667, 0.8333, 0.4658], ["N", 0.0, 0.0, 0.4658], ["N", 0.1667, 0.3333, 0.4658], ["N", 0.3333, 0.6667, 0.4658], ["N", 0.3333, 0.1667, 0.4658], ["N", 0.5, 0.5, 0.4658], ["N", 0.6667, 0.8333, 0.4658], ["N", 0.5, 0.0, 0.4658], ["N", 0.6667, 0.3333, 0.4658], ["N", 0.8333, 0.6667, 0.4658], ["N", 0.8333, 0.1667, 0.4658], ["Ga", 0.0, 0.5, 0.429], ["Ga", 0.1667, 0.8333, 0.429], ["Ga", 0.0, 0.0, 0.429], ["Ga", 0.1667, 0.3333, 0.429], ["Ga", 0.3333, 0.6667, 0.429], ["Ga", 0.3333, 0.1667, 0.429], ["Ga", 0.5, 0.5, 0.429], ["Ga", 0.6667, 0.8333, 0.429], ["Ga", 0.5, 0.0, 0.429], ["Ga", 0.6667, 0.3333, 0.429], ["Ga", 0.8333, 0.6667, 0.429], ["Ga", 0.8333, 0.1667, 0.429], ["N", 0.1667, 0.6667, 0.417], ["N", 0.3333, 1.0, 0.417], ["N", 0.1667, 0.1667, 0.417], ["N", 0.3333, 0.5, 0.417], ["N", 0.5, 0.8333, 0.417], ["N", 0.5, 0.3333, 0.417], ["N", 0.6667, 0.6667, 0.417], ["N", 0.8333, 1.0, 0.417], ["N", 0.6667, 0.1667, 0.417], ["N", 0.8333, 0.5, 0.417], ["N", 0.0, 0.8333, 0.417], ["N", 1.0, 0.3333, 0.417], ["Ga", 0.1667, 0.6667, 0.3803], ["Ga", 0.3333, 1.0, 0.3803], ["Ga", 0.1667, 0.1667, 0.3803], ["Ga", 0.3333, 0.5, 0.3803], ["Ga", 0.5, 0.8333, 0.3803], ["Ga", 0.5, 0.3333, 0.3803], ["Ga", 0.6667, 0.6667, 0.3803], ["Ga", 0.8333, 1.0, 0.3803], ["Ga", 0.6667, 0.1667, 0.3803], ["Ga", 0.8333, 0.5, 0.3803], ["Ga", 0.0, 0.8333, 0.3803], ["Ga", 1.0, 0.3333, 0.3803], ["N", 0.0, 0.5, 0.3683], ["N", 0.1667, 0.8333, 0.3683], ["N", 0.0, 0.0, 0.3683], ["N", 0.1667, 0.3333, 0.3683], ["N", 0.3333, 0.6667, 0.3683], ["N", 0.3333, 0.1667, 0.3683], ["N", 0.5, 0.5, 0.3683], ["N", 0.6667, 0.8333, 0.3683], ["N", 0.5, 0.0, 0.3683], ["N", 0.6667, 0.3333, 0.3683], ["N", 0.8333, 0.6667, 0.3683], ["N", 0.8333, 0.1667, 0.3683], ["Ga", 0.0, 0.5, 0.3316], ["Ga", 0.1667, 0.8333, 0.3316], ["Ga", 0.0, 0.0, 0.3316], ["Ga", 0.1667, 0.3333, 0.3316], ["Ga", 0.3333, 0.6667, 0.3316], ["Ga", 0.3333, 0.1667, 0.3316], ["Ga", 0.5, 0.5, 0.3316], ["Ga", 0.6667, 0.8333, 0.3316], ["Ga", 0.5, 0.0, 0.3316], ["Ga", 0.6667, 0.3333, 0.3316], ["Ga", 0.8333, 0.6667, 0.3316], ["Ga", 0.8333, 0.1667, 0.3316], ["N", 0.1667, 0.6667, 0.3196], ["N", 0.3333, 1.0, 0.3196], ["N", 0.1667, 0.1667, 0.3196], ["N", 0.3333, 0.5, 0.3196], ["N", 0.5, 0.8333, 0.3196], ["N", 0.5, 0.3333, 0.3196], ["N", 0.6667, 0.6667, 0.3196], ["N", 0.8333, 1.0, 0.3196], ["N", 0.6667, 0.1667, 0.3196], ["N", 0.8333, 0.5, 0.3196], ["N", 0.0, 0.8333, 0.3196], ["N", 1.0, 0.3333, 0.3196], ["H", 0.3333, 1.0, 0.3004], ["H", 0.1667, 0.1667, 0.3004], ["H", 0.3333, 0.5, 0.3004], ["H", 0.5, 0.8333, 0.3004], ["H", 0.6667, 0.6667, 0.3004], ["H", 0.6667, 0.1667, 0.3004], ["H", 0.8333, 0.5, 0.3004], ["H", 0.0, 0.8333, 0.3004], ["H", 1.0, 0.3333, 0.3004], ["Ga", 0.0094, 0.5068, 0.9988], ["Ga", 0.1726, 0.8389, 0.9982], ["Ga", 0.0054, 0.0058, 0.9989], ["Ga", 0.1702, 0.3317, 0.0091], ["Ga", 0.3346, 0.664, 0.9987], ["Ga", 0.3405, 0.1917, 0.9997], ["Ga", 0.4833, 0.4832, 0.9996], ["Ga", 0.6645, 0.8412, 0.9988], ["Ga", 0.4971, 0.9993, 0.0058], ["Ga", 0.6644, 0.3293, 0.9975], ["Ga", 0.8282, 0.6704, 0.9975], ["Ga", 0.8336, 0.1606, 0.0058], ["N", 0.1725, 0.6721, 0.0118], ["N", 0.3366, 0.0147, 0.0107], ["N", 0.1685, 0.1646, 0.0142], ["N", 0.3322, 0.5013, 0.0142], ["N", 0.4954, 0.8326, 0.0128], ["N", 0.512, 0.3377, 0.0137], ["N", 0.6547, 0.664, 0.0094], ["N", 0.8369, 0.9975, 0.0132], ["N", 0.6688, 0.166, 0.0118], ["N", 0.8345, 0.4999, 0.0093], ["N", 0.001, 0.8351, 0.0105], ["N", 0.9994, 0.3317, 0.012], ["Ga", 0.1681, 0.668, 0.0482], ["Ga", 0.3313, 0.0014, 0.0488], ["Ga", 0.1666, 0.1633, 0.0504], ["Ga", 0.3365, 0.5033, 0.0504], ["Ga", 0.4994, 0.8314, 0.0494], ["Ga", 0.5017, 0.334, 0.0494], ["Ga", 0.6653, 0.6658, 0.0475], ["Ga", 0.834, 0.9976, 0.0497], ["Ga", 0.6665, 0.1684, 0.0499], ["Ga", 0.833, 0.5006, 0.0472], ["Ga", 0.9998, 0.8327, 0.0477], ["Ga", 0.9993, 0.335, 0.0503], ["N", 0.0, 0.5, 0.0607], ["N", 0.1667, 0.8333, 0.0607], ["N", 0.0, 0.0, 0.0607], ["N", 0.1667, 0.3333, 0.0607], ["N", 0.3333, 0.6667, 0.0607], ["N", 0.3333, 0.1667, 0.0607], ["N", 0.5, 0.5, 0.0607], ["N", 0.6667, 0.8333, 0.0607], ["N", 0.5, 0.0, 0.0607], ["N", 0.6667, 0.3333, 0.0607], ["N", 0.8333, 0.6667, 0.0607], ["N", 0.8333, 0.1667, 0.0607], ["Ga", 0.0, 0.5, 0.0975], ["Ga", 0.1667, 0.8333, 0.0975], ["Ga", 0.0, 0.0, 0.0975], ["Ga", 0.1667, 0.3333, 0.0975], ["Ga", 0.3333, 0.6667, 0.0975], ["Ga", 0.3333, 0.1667, 0.0975], ["Ga", 0.5, 0.5, 0.0975], ["Ga", 0.6667, 0.8333, 0.0975], ["Ga", 0.5, 0.0, 0.0975], ["Ga", 0.6667, 0.3333, 0.0975], ["Ga", 0.8333, 0.6667, 0.0975], ["Ga", 0.8333, 0.1667, 0.0975], ["N", 0.1667, 0.6667, 0.1095], ["N", 0.3333, 1.0, 0.1095], ["N", 0.1667, 0.1667, 0.1095], ["N", 0.3333, 0.5, 0.1095], ["N", 0.5, 0.8333, 0.1095], ["N", 0.5, 0.3333, 0.1095], ["N", 0.6667, 0.6667, 0.1095], ["N", 0.8333, 1.0, 0.1095], ["N", 0.6667, 0.1667, 0.1095], ["N", 0.8333, 0.5, 0.1095], ["N", 0.0, 0.8333, 0.1095], ["N", 1.0, 0.3333, 0.1095], ["Ga", 0.1667, 0.6667, 0.1462], ["Ga", 0.3333, 1.0, 0.1462], ["Ga", 0.1667, 0.1667, 0.1462], ["Ga", 0.3333, 0.5, 0.1462], ["Ga", 0.5, 0.8333, 0.1462], ["Ga", 0.5, 0.3333, 0.1462], ["Ga", 0.6667, 0.6667, 0.1462], ["Ga", 0.8333, 1.0, 0.1462], ["Ga", 0.6667, 0.1667, 0.1462], ["Ga", 0.8333, 0.5, 0.1462], ["Ga", 0.0, 0.8333, 0.1462], ["Ga", 1.0, 0.3333, 0.1462], ["N", 0.0, 0.5, 0.1582], ["N", 0.1667, 0.8333, 0.1582], ["N", 0.0, 0.0, 0.1582], ["N", 0.1667, 0.3333, 0.1582], ["N", 0.3333, 0.6667, 0.1582], ["N", 0.3333, 0.1667, 0.1582], ["N", 0.5, 0.5, 0.1582], ["N", 0.6667, 0.8333, 0.1582], ["N", 0.5, 0.0, 0.1582], ["N", 0.6667, 0.3333, 0.1582], ["N", 0.8333, 0.6667, 0.1582], ["N", 0.8333, 0.1667, 0.1582], ["Ga", 0.0, 0.5, 0.195], ["Ga", 0.1667, 0.8333, 0.195], ["Ga", 0.0, 0.0, 0.195], ["Ga", 0.1667, 0.3333, 0.195], ["Ga", 0.3333, 0.6667, 0.195], ["Ga", 0.3333, 0.1667, 0.195], ["Ga", 0.5, 0.5, 0.195], ["Ga", 0.6667, 0.8333, 0.195], ["Ga", 0.5, 0.0, 0.195], ["Ga", 0.6667, 0.3333, 0.195], ["Ga", 0.8333, 0.6667, 0.195], ["Ga", 0.8333, 0.1667, 0.195], ["N", 0.1667, 0.6667, 0.207], ["N", 0.3333, 1.0, 0.207], ["N", 0.1667, 0.1667, 0.207], ["N", 0.3333, 0.5, 0.207], ["N", 0.5, 0.8333, 0.207], ["N", 0.5, 0.3333, 0.207], ["N", 0.6667, 0.6667, 0.207], ["N", 0.8333, 1.0, 0.207], ["N", 0.6667, 0.1667, 0.207], ["N", 0.8333, 0.5, 0.207], ["N", 0.0, 0.8333, 0.207], ["N", 1.0, 0.3333, 0.207], ["H", 0.3333, 1.0, 0.2261], ["H", 0.1667, 0.1667, 0.2261], ["H", 0.3333, 0.5, 0.2261], ["H", 0.5, 0.8333, 0.2261], ["H", 0.6667, 0.6667, 0.2261], ["H", 0.6667, 0.1667, 0.2261], ["H", 0.8333, 0.5, 0.2261], ["H", 0.0, 0.8333, 0.2261], ["H", 1.0, 0.3333, 0.2261], ["Sr", 0.7845, 0.3853, 0.7558], ["O", 0.7802, 0.6407, 0.5647], ["Sr", 0.1242, 0.5634, 0.7132], ["O", 0.207, 0.8522, 0.5672], ["O", 0.8074, 0.4188, 0.8021], ["Sr", 0.6505, 0.1223, 0.9316], ["Sr", 0.0335, 0.1491, 0.8836], ["O", 0.8206, 0.6822, 0.9635], ["O", 0.5814, 0.0628, 0.8262], ["O", 0.2698, 0.451, 0.7097], ["O", 0.2997, 0.8953, 0.8641], ["O", 0.1506, 0.1268, 0.7372], ["Sr", 0.7108, 0.477, 0.8838], ["O", 0.8288, 0.9599, 0.6198], ["O", 0.8495, 0.2899, 0.6145], ["Sr", 0.2243, 0.6916, 0.9383], ["Sr", 0.1433, 0.0365, 0.5816], ["O", 0.1432, 0.9819, 0.6265], ["O", 0.0068, 0.1767, 0.8008], ["Sr", 0.713, 0.445, 0.6503], ["O", 0.2496, 0.1127, 0.8247], ["O", 0.2455, 0.5804, 0.6279], ["Sr", 0.0252, 0.862, 0.9429], ["Sr", 0.2497, 0.6464, 0.8517], ["O", 0.0998, 0.3773, 0.8558], ["Sr", 0.9138, 0.8082, 0.647], ["O", 0.6658, 0.3124, 0.5628], ["Sr", 0.0642, 0.6594, 0.7801], ["O", 0.3036, 0.3855, 0.7757], ["O", 0.2572, 0.2475, 0.6585], ["O", 0.9448, 0.0019, 0.5599], ["Sr", 0.1452, 0.3568, 0.9493], ["Sr", 0.033, 0.2537, 0.758], ["Sr", 0.7349, 0.8259, 0.5803], ["O", 0.8327, 0.0222, 0.8528], ["Sr", 0.5814, 0.8326, 0.8146], ["O", 0.0402, 0.4985, 0.9657], ["Sr", 0.4152, 0.3768, 0.738], ["O", 0.623, 0.9017, 0.912], ["N", 0.3526, 0.7977, 0.7234], ["La", 0.4953, 0.9804, 0.7495], ["N", 0.6644, 0.9993, 0.5507], ["La", 0.0101, 0.4252, 0.8949], ["O", 0.8507, 0.6947, 0.858], ["O", 0.6329, 0.2874, 0.9637], ["La", 0.3856, 0.1593, 0.8658], ["O", 0.9254, 0.6948, 0.7466], ["O", 0.0323, 0.0592, 0.9663], ["Sr", 0.7729, 0.2271, 0.6946], ["La", 0.3864, 0.1404, 0.6433], ["Sr", 0.8039, 0.6416, 0.7048], ["N", 0.443, 0.5957, 0.5566], ["Sr", 0.9078, 0.2036, 0.5778], ["Sr", 0.7366, 0.5796, 0.8219], ["Sr", 0.3359, 0.6181, 0.7662], ["O", 0.9452, 0.2126, 0.6675], ["O", 0.513, 0.2385, 0.7638], ["N", 0.9957, 0.6159, 0.9098], ["O", 0.2273, 0.5066, 0.9129], ["O", 0.4923, 0.7186, 0.859], ["Sr", 0.259, 0.1316, 0.7765], ["O", 0.6705, 0.9101, 0.9678], ["Sr", 0.2317, 0.3494, 0.8181], ["Sr", 0.3828, 0.4831, 0.8835], ["Sr", 0.232, 0.4993, 0.5857], ["O", 0.5473, 0.3858, 0.8474], ["Sr", 0.8428, 0.4914, 0.9462], ["O", 0.3609, 0.6302, 0.9664], ["Sr", 0.4095, 0.4854, 0.6449], ["O", 0.9463, 0.9236, 0.9047], ["Sr", 0.5531, 0.964, 0.8716], ["O", 0.3628, 0.3355, 0.9747], ["Sr", 0.7558, 0.7932, 0.7588], ["O", 0.0579, 0.4818, 0.7546], ["N", 0.2813, 0.2227, 0.8937], ["O", 0.5083, 0.3615, 0.6218], ["O", 0.5977, 0.1952, 0.6635], ["O", 0.5745, 0.53, 0.9115], ["N", 0.2782, 0.6786, 0.8085], ["Sr", 0.8634, 0.4965, 0.587], ["Sr", 0.0585, 0.8119, 0.881], ["Sr", 0.5218, 0.4123, 0.5776], ["O", 0.7703, 0.784, 0.8027], ["Sr", 0.7295, 0.8063, 0.8785], ["O", 0.1308, 0.2576, 0.5971], ["Sr", 0.3254, 0.9212, 0.8157], ["O", 0.7567, 0.1708, 0.7386], ["O", 0.0252, 0.4611, 0.563], ["Sr", 0.012, 0.4529, 0.6462], ["Sr", 0.6856, 0.0794, 0.6346], ["O", 0.5735, 0.2165, 0.8991], ["O", 0.3561, 0.1857, 0.5621], ["Sr", 0.1196, 0.1994, 0.6956], ["O", 0.565, 0.8449, 0.7698], ["La", 0.0463, 0.1479, 0.6338], ["Sr", 0.8494, 0.0098, 0.9363], ["Sr", 0.5648, 0.7003, 0.9407], ["Sr", 0.4884, 0.0705, 0.5755], ["O", 0.9433, 0.6195, 0.6283], ["Sr", 0.4798, 0.6732, 0.7026], ["O", 0.2066, 0.8559, 0.9649], ["Sr", 0.8643, 0.2298, 0.8263], ["O", 0.5983, 0.6122, 0.7318], ["O", 0.8878, 0.4758, 0.6894], ["O", 0.4429, 0.9991, 0.6178], ["N", 0.9151, 0.2479, 0.9234], ["O", 0.9872, 0.872, 0.6899], ["Sr", 0.2057, 0.7885, 0.6135], ["Sr", 0.4498, 0.2947, 0.9307], ["Sr", 0.5665, 0.2554, 0.8086], ["Sr", 0.1314, 0.8953, 0.7267], ["Sr", 0.9658, 0.971, 0.8228], ["O", 0.2562, 0.9165, 0.772], ["O", 0.6344, 0.5995, 0.6679]]}, "structure_after_r2scan": {"lattice_angstrom": [[9.567, 5.524, 0.0], [-9.567, 5.524, 0.0], [0.0, 0.0, 53.289]], "sites_fractional": [["Ga", 0.0051, 0.4935, 0.5291], ["Ga", 0.1771, 0.8338, 0.5321], ["Ga", 0.989, 0.9931, 0.5266], ["Ga", 0.1596, 0.3235, 0.5192], ["Ga", 0.3449, 0.6543, 0.5288], ["Ga", 0.342, 0.1732, 0.5276], ["Ga", 0.4935, 0.5208, 0.5266], ["Ga", 0.662, 0.8482, 0.525], ["Ga", 0.5172, 0.9957, 0.524], ["Ga", 0.6691, 0.3358, 0.528], ["Ga", 0.8267, 0.6649, 0.5301], ["Ga", 0.8074, 0.1414, 0.5247], ["N", 0.1739, 0.6641, 0.518], ["N", 0.3427, 0.0018, 0.5168], ["N", 0.1659, 0.1581, 0.5151], ["N", 0.3207, 0.4892, 0.5111], ["N", 0.4892, 0.8212, 0.5119], ["N", 0.5046, 0.3484, 0.5162], ["N", 0.6694, 0.6777, 0.5149], ["N", 0.8342, 0.9969, 0.511], ["N", 0.664, 0.1742, 0.512], ["N", 0.8396, 0.5029, 0.5167], ["N", 0.0038, 0.8295, 0.5175], ["N", 0.9874, 0.3183, 0.5153], ["Ga", 0.169, 0.6674, 0.48], ["Ga", 0.334, 0.9992, 0.4792], ["Ga", 0.1666, 0.1633, 0.4775], ["Ga", 0.3338, 0.501, 0.4759], ["Ga", 0.4984, 0.8312, 0.4765], ["Ga", 0.5015, 0.3363, 0.479], ["Ga", 0.6684, 0.6689, 0.4784], ["Ga", 0.8337, 0.9994, 0.4761], ["Ga", 0.6662, 0.1685, 0.4766], ["Ga", 0.8342, 0.5009, 0.4794], ["Ga", 0.0005, 0.8313, 0.4798], ["Ga", 0.9961, 0.3319, 0.4777], ["N", 0.0, 0.5, 0.4658], ["N", 0.1667, 0.8333, 0.4658], ["N", 0.0, 0.0, 0.4658], ["N", 0.1667, 0.3333, 0.4658], ["N", 0.3333, 0.6667, 0.4658], ["N", 0.3333, 0.1667, 0.4658], ["N", 0.5, 0.5, 0.4658], ["N", 0.6667, 0.8333, 0.4658], ["N", 0.5, 0.0, 0.4658], ["N", 0.6667, 0.3333, 0.4658], ["N", 0.8333, 0.6667, 0.4658], ["N", 0.8333, 0.1667, 0.4658], ["Ga", 0.0, 0.5, 0.429], ["Ga", 0.1667, 0.8333, 0.429], ["Ga", 0.0, 0.0, 0.429], ["Ga", 0.1667, 0.3333, 0.429], ["Ga", 0.3333, 0.6667, 0.429], ["Ga", 0.3333, 0.1667, 0.429], ["Ga", 0.5, 0.5, 0.429], ["Ga", 0.6667, 0.8333, 0.429], ["Ga", 0.5, 0.0, 0.429], ["Ga", 0.6667, 0.3333, 0.429], ["Ga", 0.8333, 0.6667, 0.429], ["Ga", 0.8333, 0.1667, 0.429], ["N", 0.1667, 0.6667, 0.417], ["N", 0.3333, 1.0, 0.417], ["N", 0.1667, 0.1667, 0.417], ["N", 0.3333, 0.5, 0.417], ["N", 0.5, 0.8333, 0.417], ["N", 0.5, 0.3333, 0.417], ["N", 0.6667, 0.6667, 0.417], ["N", 0.8333, 1.0, 0.417], ["N", 0.6667, 0.1667, 0.417], ["N", 0.8333, 0.5, 0.417], ["N", 0.0, 0.8333, 0.417], ["N", 1.0, 0.3333, 0.417], ["Ga", 0.1667, 0.6667, 0.3803], ["Ga", 0.3333, 1.0, 0.3803], ["Ga", 0.1667, 0.1667, 0.3803], ["Ga", 0.3333, 0.5, 0.3803], ["Ga", 0.5, 0.8333, 0.3803], ["Ga", 0.5, 0.3333, 0.3803], ["Ga", 0.6667, 0.6667, 0.3803], ["Ga", 0.8333, 1.0, 0.3803], ["Ga", 0.6667, 0.1667, 0.3803], ["Ga", 0.8333, 0.5, 0.3803], ["Ga", 0.0, 0.8333, 0.3803], ["Ga", 1.0, 0.3333, 0.3803], ["N", 0.0, 0.5, 0.3683], ["N", 0.1667, 0.8333, 0.3683], ["N", 0.0, 0.0, 0.3683], ["N", 0.1667, 0.3333, 0.3683], ["N", 0.3333, 0.6667, 0.3683], ["N", 0.3333, 0.1667, 0.3683], ["N", 0.5, 0.5, 0.3683], ["N", 0.6667, 0.8333, 0.3683], ["N", 0.5, 0.0, 0.3683], ["N", 0.6667, 0.3333, 0.3683], ["N", 0.8333, 0.6667, 0.3683], ["N", 0.8333, 0.1667, 0.3683], ["Ga", 0.0, 0.5, 0.3316], ["Ga", 0.1667, 0.8333, 0.3316], ["Ga", 0.0, 0.0, 0.3316], ["Ga", 0.1667, 0.3333, 0.3316], ["Ga", 0.3333, 0.6667, 0.3316], ["Ga", 0.3333, 0.1667, 0.3316], ["Ga", 0.5, 0.5, 0.3316], ["Ga", 0.6667, 0.8333, 0.3316], ["Ga", 0.5, 0.0, 0.3316], ["Ga", 0.6667, 0.3333, 0.3316], ["Ga", 0.8333, 0.6667, 0.3316], ["Ga", 0.8333, 0.1667, 0.3316], ["N", 0.1667, 0.6667, 0.3196], ["N", 0.3333, 1.0, 0.3196], ["N", 0.1667, 0.1667, 0.3196], ["N", 0.3333, 0.5, 0.3196], ["N", 0.5, 0.8333, 0.3196], ["N", 0.5, 0.3333, 0.3196], ["N", 0.6667, 0.6667, 0.3196], ["N", 0.8333, 1.0, 0.3196], ["N", 0.6667, 0.1667, 0.3196], ["N", 0.8333, 0.5, 0.3196], ["N", 0.0, 0.8333, 0.3196], ["N", 1.0, 0.3333, 0.3196], ["H", 0.3333, 1.0, 0.3004], ["H", 0.1667, 0.1667, 0.3004], ["H", 0.3333, 0.5, 0.3004], ["H", 0.5, 0.8333, 0.3004], ["H", 0.6667, 0.6667, 0.3004], ["H", 0.6667, 0.1667, 0.3004], ["H", 0.8333, 0.5, 0.3004], ["H", 0.0, 0.8333, 0.3004], ["H", 1.0, 0.3333, 0.3004], ["Ga", 0.0067, 0.5069, 0.9982], ["Ga", 0.1695, 0.8413, 0.9979], ["Ga", 0.0009, 0.0063, 0.9989], ["Ga", 0.1847, 0.3315, 0.0031], ["Ga", 0.3307, 0.6645, 0.9987], ["Ga", 0.3364, 0.1852, 0.0004], ["Ga", 0.4846, 0.488, 0.0009], ["Ga", 0.6628, 0.8376, 0.9983], ["Ga", 0.4998, 0.0001, 0.0049], ["Ga", 0.6625, 0.3305, 0.9974], ["Ga", 0.8297, 0.6698, 0.998], ["Ga", 0.8382, 0.1646, 0.0044], ["N", 0.1692, 0.674, 0.0115], ["N", 0.3379, 0.0127, 0.011], ["N", 0.1658, 0.1613, 0.0143], ["N", 0.3329, 0.505, 0.0144], ["N", 0.4948, 0.8322, 0.0125], ["N", 0.5072, 0.3366, 0.0133], ["N", 0.6569, 0.6641, 0.01], ["N", 0.832, 0.9971, 0.013], ["N", 0.6708, 0.1681, 0.0115], ["N", 0.8326, 0.4985, 0.01], ["N", 0.9994, 0.8367, 0.0109], ["N", 0.0089, 0.3344, 0.0103], ["Ga", 0.1675, 0.6682, 0.0479], ["Ga", 0.3316, 0.0012, 0.0486], ["Ga", 0.1659, 0.1648, 0.0499], ["Ga", 0.3342, 0.5018, 0.0499], ["Ga", 0.4991, 0.8311, 0.049], ["Ga", 0.5013, 0.3339, 0.0492], ["Ga", 0.6655, 0.6662, 0.0475], ["Ga", 0.8334, 0.998, 0.0492], ["Ga", 0.6672, 0.1685, 0.0493], ["Ga", 0.8331, 0.5004, 0.0472], ["Ga", 0.9999, 0.8336, 0.0476], ["Ga", 0.0026, 0.3356, 0.0486], ["N", 0.0, 0.5, 0.0607], ["N", 0.1667, 0.8333, 0.0607], ["N", 0.0, 0.0, 0.0607], ["N", 0.1667, 0.3333, 0.0607], ["N", 0.3333, 0.6667, 0.0607], ["N", 0.3333, 0.1667, 0.0607], ["N", 0.5, 0.5, 0.0607], ["N", 0.6667, 0.8333, 0.0607], ["N", 0.5, 0.0, 0.0607], ["N", 0.6667, 0.3333, 0.0607], ["N", 0.8333, 0.6667, 0.0607], ["N", 0.8333, 0.1667, 0.0607], ["Ga", 0.0, 0.5, 0.0975], ["Ga", 0.1667, 0.8333, 0.0975], ["Ga", 0.0, 0.0, 0.0975], ["Ga", 0.1667, 0.3333, 0.0975], ["Ga", 0.3333, 0.6667, 0.0975], ["Ga", 0.3333, 0.1667, 0.0975], ["Ga", 0.5, 0.5, 0.0975], ["Ga", 0.6667, 0.8333, 0.0975], ["Ga", 0.5, 0.0, 0.0975], ["Ga", 0.6667, 0.3333, 0.0975], ["Ga", 0.8333, 0.6667, 0.0975], ["Ga", 0.8333, 0.1667, 0.0975], ["N", 0.1667, 0.6667, 0.1095], ["N", 0.3333, 1.0, 0.1095], ["N", 0.1667, 0.1667, 0.1095], ["N", 0.3333, 0.5, 0.1095], ["N", 0.5, 0.8333, 0.1095], ["N", 0.5, 0.3333, 0.1095], ["N", 0.6667, 0.6667, 0.1095], ["N", 0.8333, 1.0, 0.1095], ["N", 0.6667, 0.1667, 0.1095], ["N", 0.8333, 0.5, 0.1095], ["N", 0.0, 0.8333, 0.1095], ["N", 1.0, 0.3333, 0.1095], ["Ga", 0.1667, 0.6667, 0.1462], ["Ga", 0.3333, 1.0, 0.1462], ["Ga", 0.1667, 0.1667, 0.1462], ["Ga", 0.3333, 0.5, 0.1462], ["Ga", 0.5, 0.8333, 0.1462], ["Ga", 0.5, 0.3333, 0.1462], ["Ga", 0.6667, 0.6667, 0.1462], ["Ga", 0.8333, 1.0, 0.1462], ["Ga", 0.6667, 0.1667, 0.1462], ["Ga", 0.8333, 0.5, 0.1462], ["Ga", 0.0, 0.8333, 0.1462], ["Ga", 1.0, 0.3333, 0.1462], ["N", 0.0, 0.5, 0.1582], ["N", 0.1667, 0.8333, 0.1582], ["N", 0.0, 0.0, 0.1582], ["N", 0.1667, 0.3333, 0.1582], ["N", 0.3333, 0.6667, 0.1582], ["N", 0.3333, 0.1667, 0.1582], ["N", 0.5, 0.5, 0.1582], ["N", 0.6667, 0.8333, 0.1582], ["N", 0.5, 0.0, 0.1582], ["N", 0.6667, 0.3333, 0.1582], ["N", 0.8333, 0.6667, 0.1582], ["N", 0.8333, 0.1667, 0.1582], ["Ga", 0.0, 0.5, 0.195], ["Ga", 0.1667, 0.8333, 0.195], ["Ga", 0.0, 0.0, 0.195], ["Ga", 0.1667, 0.3333, 0.195], ["Ga", 0.3333, 0.6667, 0.195], ["Ga", 0.3333, 0.1667, 0.195], ["Ga", 0.5, 0.5, 0.195], ["Ga", 0.6667, 0.8333, 0.195], ["Ga", 0.5, 0.0, 0.195], ["Ga", 0.6667, 0.3333, 0.195], ["Ga", 0.8333, 0.6667, 0.195], ["Ga", 0.8333, 0.1667, 0.195], ["N", 0.1667, 0.6667, 0.207], ["N", 0.3333, 1.0, 0.207], ["N", 0.1667, 0.1667, 0.207], ["N", 0.3333, 0.5, 0.207], ["N", 0.5, 0.8333, 0.207], ["N", 0.5, 0.3333, 0.207], ["N", 0.6667, 0.6667, 0.207], ["N", 0.8333, 1.0, 0.207], ["N", 0.6667, 0.1667, 0.207], ["N", 0.8333, 0.5, 0.207], ["N", 0.0, 0.8333, 0.207], ["N", 1.0, 0.3333, 0.207], ["H", 0.3333, 1.0, 0.2261], ["H", 0.1667, 0.1667, 0.2261], ["H", 0.3333, 0.5, 0.2261], ["H", 0.5, 0.8333, 0.2261], ["H", 0.6667, 0.6667, 0.2261], ["H", 0.6667, 0.1667, 0.2261], ["H", 0.8333, 0.5, 0.2261], ["H", 0.0, 0.8333, 0.2261], ["H", 1.0, 0.3333, 0.2261], ["Sr", 0.7474, 0.401, 0.7563], ["O", 0.7769, 0.6413, 0.5638], ["Sr", 0.0722, 0.5874, 0.715], ["O", 0.2088, 0.8581, 0.5666], ["O", 0.7721, 0.4366, 0.8028], ["Sr", 0.6376, 0.1441, 0.9285], ["Sr", 0.0154, 0.1646, 0.8832], ["O", 0.8253, 0.6811, 0.9644], ["O", 0.5575, 0.0812, 0.8237], ["O", 0.2199, 0.4723, 0.7118], ["O", 0.2871, 0.9213, 0.8634], ["O", 0.1284, 0.1496, 0.7362], ["Sr", 0.6971, 0.502, 0.8828], ["O", 0.8267, 0.9889, 0.6155], ["O", 0.8359, 0.3065, 0.615], ["Sr", 0.2032, 0.7038, 0.9382], ["Sr", 0.1414, 0.0424, 0.5825], ["O", 0.1385, 0.9892, 0.6275], ["O", 0.9806, 0.1939, 0.8003], ["Sr", 0.7159, 0.4422, 0.6462], ["O", 0.2281, 0.1385, 0.8253], ["O", 0.2489, 0.5882, 0.6275], ["Sr", 0.0084, 0.8702, 0.942], ["Sr", 0.2367, 0.6724, 0.852], ["O", 0.1126, 0.4053, 0.8576], ["Sr", 0.9053, 0.8016, 0.6469], ["O", 0.6644, 0.3131, 0.5623], ["Sr", 0.0201, 0.6721, 0.7821], ["O", 0.2681, 0.4067, 0.7748], ["O", 0.256, 0.2652, 0.6604], ["O", 0.9444, 0.0022, 0.5595], ["Sr", 0.1284, 0.3697, 0.9467], ["Sr", 0.0172, 0.2814, 0.7578], ["Sr", 0.7318, 0.8287, 0.5799], ["O", 0.8076, 0.0456, 0.8524], ["Sr", 0.5499, 0.8468, 0.8118], ["O", 0.0249, 0.507, 0.9646], ["Sr", 0.3846, 0.3959, 0.7383], ["O", 0.6029, 0.9246, 0.9108], ["N", 0.3084, 0.8246, 0.7228], ["La", 0.462, 0.9996, 0.7493], ["N", 0.6628, 0.9988, 0.5502], ["La", 0.0019, 0.4468, 0.8931], ["O", 0.8367, 0.7255, 0.8559], ["O", 0.6196, 0.2914, 0.9641], ["La", 0.3663, 0.1794, 0.8663], ["O", 0.8827, 0.6891, 0.7448], ["O", 0.0131, 0.0643, 0.9666], ["Sr", 0.7549, 0.237, 0.6946], ["La", 0.3785, 0.1462, 0.6441], ["Sr", 0.7657, 0.643, 0.7019], ["N", 0.4416, 0.5981, 0.5559], ["Sr", 0.895, 0.1954, 0.5809], ["Sr", 0.7048, 0.6008, 0.8215], ["Sr", 0.2904, 0.6352, 0.7665], ["O", 0.926, 0.2147, 0.6662], ["O", 0.4758, 0.2605, 0.7649], ["N", 0.9846, 0.6356, 0.9086], ["O", 0.2202, 0.5313, 0.9119], ["O", 0.4794, 0.7434, 0.8569], ["Sr", 0.2229, 0.1486, 0.7767], ["O", 0.6577, 0.8916, 0.9668], ["Sr", 0.2045, 0.3649, 0.818], ["Sr", 0.3633, 0.4938, 0.8803], ["Sr", 0.2293, 0.4984, 0.586], ["O", 0.5202, 0.4126, 0.8483], ["Sr", 0.8285, 0.4924, 0.9443], ["O", 0.3346, 0.6287, 0.9658], ["Sr", 0.4172, 0.4966, 0.6443], ["O", 0.9241, 0.9362, 0.9043], ["Sr", 0.5414, 0.9855, 0.8688], ["O", 0.334, 0.3356, 0.977], ["Sr", 0.7167, 0.7959, 0.7562], ["O", 0.0174, 0.4969, 0.7563], ["N", 0.2621, 0.2358, 0.8953], ["O", 0.4949, 0.356, 0.6207], ["O", 0.5885, 0.2012, 0.6631], ["O", 0.5568, 0.5502, 0.91], ["N", 0.2468, 0.7007, 0.8086], ["Sr", 0.8677, 0.5027, 0.5862], ["Sr", 0.0431, 0.8335, 0.8801], ["Sr", 0.5223, 0.4148, 0.5773], ["O", 0.742, 0.8031, 0.8007], ["Sr", 0.7107, 0.8261, 0.8776], ["O", 0.123, 0.2588, 0.5984], ["Sr", 0.2947, 0.9411, 0.8153], ["O", 0.7035, 0.1828, 0.7381], ["O", 0.0243, 0.4587, 0.5624], ["Sr", 0.0135, 0.4605, 0.6466], ["Sr", 0.6831, 0.09, 0.6354], ["O", 0.5682, 0.254, 0.8986], ["O", 0.3527, 0.1893, 0.5618], ["Sr", 0.1075, 0.2325, 0.6957], ["O", 0.5265, 0.8499, 0.7668], ["La", 0.0433, 0.1477, 0.6352], ["Sr", 0.8312, 0.0217, 0.9361], ["Sr", 0.522, 0.7118, 0.9361], ["Sr", 0.4837, 0.0739, 0.576], ["O", 0.9549, 0.6292, 0.6265], ["Sr", 0.4212, 0.697, 0.7042], ["O", 0.1973, 0.8743, 0.9647], ["Sr", 0.8248, 0.2396, 0.8234], ["O", 0.5616, 0.6259, 0.7266], ["O", 0.8675, 0.4818, 0.686], ["O", 0.4384, 0.0078, 0.618], ["N", 0.9021, 0.2638, 0.9214], ["O", 0.9581, 0.8642, 0.6896], ["Sr", 0.2071, 0.7933, 0.6145], ["Sr", 0.4347, 0.3169, 0.9299], ["Sr", 0.5304, 0.274, 0.809], ["Sr", 0.0977, 0.9074, 0.7271], ["Sr", 0.9355, 0.9858, 0.822], ["O", 0.2025, 0.9272, 0.7733], ["O", 0.6565, 0.6153, 0.6592]]}, "definitions": "The barrier for holes is the channel's valence edge less the insulator's, and that for electrons is the insulator's conduction edge less the channel's. By our own rule, the glass's valence edge passes over one filled level for every 20 anions, which in oxides usually puts it 0.2 to 0.7 eV under the highest, and with nitrogen can put it further. Its conduction edge passes over up to as many empty levels that are spread over fewer than ten atoms.", "notes_on_the_results": {"known_limit": "Against 12 measured cases on GaN and SiC, ten of this method's conduction edges were within about 0.8 eV, as often high as low. MgO's was about 3 eV too low, and that of an oxide of Al and Ti 1.5 eV too high. So a change in the barrier for electrons between insulators was no better than predicting none. ", "why_null": "Most of this design's stacks have no gap, so charge can cross their interfaces and pin the line-up. The mean barriers are left null, as are those of each stack with no gap."}, "run_times": ["r²SCAN and HSE06 on the channel's crystal (4 atoms): 11 s on 16 vCPUs (Intel Xeon).", "melt, quench and vibrations of the glass with PET-MAD, 6 runs (100 atoms): 1,934 to 2,288 s each on 4 vCPUs (AMD EPYC).", "r²SCAN relaxation of the glass in the DFT code, 5 runs (100 atoms): 324 to 1,024 s each on 16 vCPUs (Intel Xeon).", "levels of the glass in the DFT code, once with HSE06 and twice with dielectric-dependent PBE0, 5 runs (100 atoms): 386 to 918 s each on 16 vCPUs (AMD EPYC, Intel Xeon).", "r²SCAN relaxation of the glass in the DFT code, with no result: 416 s on 16 vCPUs (Intel Xeon).", "melt and quench of the insulator on the channel with PET-MAD, 10 runs (282 atoms): 1,348 to 2,188 s each on 16 vCPUs (AMD EPYC).", "r²SCAN relaxation of the stack in the DFT code, 10 runs (372 atoms): 575 to 3,133 s each on 16 vCPUs (Intel Xeon)."]}